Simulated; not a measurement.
{"formula": "Sc3Ni8Sn", "space_group": "R3m", "property": "optical response and colour of a metal", "method": {"name": "r²SCAN", "program": "dft", "known_error": "In our tests on 21 metals, its reflectance near 633 nm missed the measured one by 4 percentage points in the median, but by 19 to 28 in copper, TiN and AuAl₂, and in an earlier test by 38 in VN."}, "notes": ["The spectrum is that of independent particles, without local fields or spin–orbit coupling. The free electrons' damping isn't calculated, but taken as 0.1 eV. The transitions between bands are smeared by 0.1 eV, and their lifetimes, which would smooth peaks and dips, are left out.", "A reflectance is a flat surface's at normal incidence, and the colour is that of its mirror reflection in daylight. They and ε are means over polarisations. The film is free-standing and has that mean ε, and the sunlight is AM1.5G. The sphere is far smaller than the wavelength, and a value for a range is a mean over photon energy.", "The lowest plasmon is taken as the first energy at which ε₁ rises through zero with an ε₂ under 2, or under 5 if that zero is sharp. The strongest peak of energy loss can lie far higher. Over 8 eV ε₁ often grazes zero, so the plasmon can be many eV wide, and another zero could have counted. Its energy hasn't been tested against measurement."], "structure": {"cell": {"a": 4.84, "c": 23.747}, "sites": [["Sc", "3a", 0, 0, 0], ["Sc", "3a", 0, 0, 0.1262], ["Sc", "3a", 0, 0, 0.5042], ["Ni", "3a", 0, 0, 0.3137], ["Ni", "3a", 0, 0, 0.8133], ["Ni", "9b", 0.1663, 0.8337, 0.3981], ["Ni", "9b", 0.167, 0.833, 0.8963], ["Sn", "3a", 0, 0, 0.6288]], "relaxed_in": "r²SCAN", "starting_structure": "a calculated one from the Alexandria database"}, "values": {"unscreened_plasma_energy_of_free_electrons_eV": 2.71, "least_unscreened_plasma_energy_over_polarisations_eV": 2.44, "polarisation_of_plasmon_and_onset": "across c", "lowest_plasmon_eV": 13.59, "interband_onset_eV": null, "reflectance_percent": {"450 nm": 57, "550 nm": 58, "633 nm": 59, "650 nm": 60}, "permittivity_at_633_nm": {"ε1": -4.6, "ε2": 20}, "interband_ε2": {"0.5 eV": 77, "0.75 eV": 41, "1 eV": 46, "1.25 eV": 42, "1.5 eV": 34, "2 eV": 20, "3 eV": 13, "5 eV": 8.6}, "plasmonic_quality_−ε1/ε2_at_633_nm": 0.23, "colour_CIELAB": {"L*": 80, "a*": 0, "b*": 1, "C*": 1}, "sunlight_absorbed_by_an_opaque_piece_percent": 38, "daylight_through_a_10_nm_film_percent": 21, "width_of_hyperbolic_range_eV": 0.0, "absorption_of_a_small_sphere_in_water_um2_per_um3": {"400 to 700 nm": 15, "700 to 1350 nm": 4.0}, "mean_interband_ε2_from_800_to_2500_nm": 44}, "ground_state": {"method": "r²SCAN", "program": "dft", "energy_above_hull_meV_per_atom": 11, "magnetic_order": "none"}, "notes_on_the_results": {"notes": ["The free electrons' plasma energy is 2.71 eV (2.8 across c and 2.4 along c). The plasmon is given for light polarised across c, where the crystal conducts best. That polarisation's ε₁ first rises through zero at 0.78 eV, but with an ε₂ of 43 that is too damped to count as a plasmon. The lowest zero that is sharp, or has little loss, is the plasmon at 13.59 eV.", "For light polarised across c, the ε₂ of the transitions between bands is already over 1 at 0.3 eV, the lowest energy that is looked at, so no onset is given. A clear window, in which it stays under 1 just above the plasmon, is looked for only where the plasmon lies under 5 eV.", "The absorption of a small sphere of it in water has no strong, clear peak between 0.5 and 5 eV, but rises to 62 μm² per μm³ by 5 eV. The sphere's plasmon needs ε₁ near −3.5 and a small ε₂.", "From 1.09 eV to 1.15 eV, ε₁ is negative for one polarisation and positive for another. But to count as hyperbolic it has to be larger in size than ε₂ in both, and no such range is 0.05 eV wide. Within that stretch it comes nearest at 1.11 eV, where ε is 2.0 + 46i across c and −2.5 + 51i along c."]}, "run_times": {"this_property": ["r²SCAN single point with independent-particle optics (12 atoms, 392 k-points, 203 bands, k·p interpolation between the k-points): 2.8 min on 4 vCPUs (AMD EPYC)."]}}